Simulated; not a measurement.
{"formula": "Ni5CuSb2", "space_group": "I4/mmm", "property": "electric field gradients and quadrupole couplings", "method": {"name": "r²SCAN", "program": "our DFT code", "known_error": "In our tests on 74 crystals, none a known magnet or with a U, 83 quadrupole couplings lay typically 10% from the measured ones, but small ones can be far off, and in four salts with nearly degenerate d orbitals Fe's Mössbauer splittings were mostly 1.6 to 3 times too large."}, "notes": ["The gradients are for atoms at rest. Vzz is the tensor's principal value of largest size. A coupling is the size of eQVzz/h, for the isotope's tabulated quadrupole moment Q (Stone, IAEA, INDC(NDS)-0833, 2021). A site's number counts its element's sites in the structure's order.", "Spin–orbit coupling is left out, which can move the gradients at and beside Sb. In our tests it moved some heavy elements' by next to nothing, and Bi's in Bi₂Se₃ by over half.", "The gradients are those of the magnetic state, whose order, uneven filling of the orbitals or slight distortion can give a site a gradient or an asymmetry that the structure's symmetry forbids. Where it makes a site's atoms differ, the largest is given. An NQR line leaves out the hyperfine field of that order, which would split it."], "caution": "Some of these results are doubtful; see the notes after them.", "values": {"sites": {"Ni1": {"Vzz_1e21_V_per_m2": -4.45, "asymmetry": 0.0, "isotope": "61Ni", "quadrupole_coupling_size_MHz": 17.4, "highest_NQR_line_MHz": 8.72}, "Ni2": {"Vzz_1e21_V_per_m2": -5.34, "asymmetry": 0.12, "isotope": "61Ni", "quadrupole_coupling_size_MHz": 20.9, "highest_NQR_line_MHz": 10.5}, "Cu": {"Vzz_1e21_V_per_m2": -5.36, "asymmetry": 0.0, "Vzz_axis": "along c", "isotope": "63Cu", "quadrupole_coupling_size_MHz": 28.5, "highest_NQR_line_MHz": 14.2}, "Sb": {"Vzz_1e21_V_per_m2": 2.82, "asymmetry": 0.83, "isotope": "121Sb", "quadrupole_coupling_size_MHz": 37.0, "highest_NQR_line_MHz": 10.1}}}, "structure": {"cell": {"a": 5.304, "c": 7.307}, "sites": [["Ni", "2a", 0, 0, 0], ["Ni", "8f", 0.25, 0.25, 0.25], ["Cu", "2b", 0, 0, 0.5], ["Sb", "4c", 0, 0.5, 0]], "relaxed_in": "r²SCAN", "starting_structure": "a calculated one from the Alexandria database"}, "ground_state": {"method": "r²SCAN", "program": "our DFT code", "energy_above_hull_meV_per_atom": 81, "magnetic_order": "ferromagnetic"}, "notes_on_the_results": {"notes": ["By Löwdin's projections, Cu's d orbitals hold 9.75 electrons, and dxy + dx²−y² − (dxz + dyz)/2 − dz² is −0.05, with z along the axis of Vzz. These counts move charge from anions to cations, so they compare only between sites with like neighbours, and to about 0.03 electron. A positive imbalance makes Vzz more positive, but uneven p orbitals, which aren't counted, often outweigh it.", "The gradient at Ni1 and Ni2 is less sure than the known error says. In our repeats of gradients over 0.3 × 10²¹ V/m² that passed our other checks, our DFT code's and VASP's sizes differed by over a quarter at 17 of 48 sites of Ni and 12 of 44 of Ir, against 4% of all others.", "At Ni1, Ni2 and Sb, a coarser mesh of k-points may change the gradient by up to a quarter, or by 0.04 × 10²¹ V/m² where it is small.", "Where the asymmetry is near 1, Vzz's sign and axis say little.", "The remaining notes are on the crystal's structure and ground state.", "DFT often gives a metal weak moments that the real one lacks, so this one's may not be real."]}, "run_times": {"this_property": ["Our DFT code, r²SCAN single point with electric field gradients, 2 runs (8 atoms, spin-polarised): 42 s (12×12×12 k-mesh) and 58 s (16×16×16 k-mesh) on 16 vCPUs (Intel Xeon).", "Our DFT code, r²SCAN single point (8 atoms, 10×10×10 k-mesh, spin-polarised): 2.4 min on 4 vCPUs (Intel Xeon).", "Together these used 36 vCPU-minutes."]}}